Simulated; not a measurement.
{"formula": "Sc2HfZrO", "space_group": "P4/mmm", "property": "magnetic ground state among collinear orders", "method": {"name": "r²SCAN", "program": "dft", "known_error": "On metals with no moment on V to Ni or in an f shell in our tests, it told rightly whether a magnet has a net moment or is an antiferromagnet in 4 of 7, gave moments to 7 of 18 that have no magnetic order, and made weak magnets' moments several times too large. Its competing phases and elements may have used any of our builds. Put on one zero, their energies agreed within 0.13 meV per atom in nine of ten, but about one magnetic run in fifty ended in another state."}, "notes": ["The moments are spins alone, and a site's is that within a sphere whose radius is about 0.4 of its atom's shortest bond.", "The values with spin–orbit coupling rest on a further run, with no atom moved and the spins started along c. All the others leave it out."], "caution": "Some of these results are doubtful; see the notes after them.", "values": {"magnetic_order": "antiferromagnetic", "kind_of_order_is_decided_in_this_method": true, "net_moment_μB_per_formula_unit": 0.0, "site_moments_μB": {"Hf": [0.33, -0.33]}, "with_spin_orbit": {"sizes_of_spin_moments_μB": {"Hf": 0.31}}, "without_it_on_the_same_k_points": {"sizes_of_spin_moments_μB": {"Hf": 0.34}}, "list_of_orders": [{"order": "the ground state's order (spins opposed in none of the Hf–Hf pairs at 4.41 Å and all at 4.72 Å)", "energy_meV_per_magnetic_atom": -5.5}, {"order": "parallel spins (0.1 μB on Hf)", "energy_meV_per_magnetic_atom": 0}, {"order": "spins opposed in half of the Hf–Hf pairs at 4.41 Å and none at 4.72 Å (0.2 μB on Hf)", "energy_meV_per_magnetic_atom": 11.1}, {"order": "no moments", "energy_meV_per_magnetic_atom": 13.4}]}, "structure": {"cell": {"a": 4.399, "c": 4.735}, "sites": [["Sc", "2e", 0, 0.5, 0.5], ["Hf", "1a", 0, 0, 0], ["Zr", "1c", 0.5, 0.5, 0], ["O", "1d", 0.5, 0.5, 0.5]], "relaxed_in": "r²SCAN", "starting_structure": "a calculated one from the Alexandria database"}, "ground_state": {"method": "r²SCAN", "program": "dft", "energy_above_hull_meV_per_atom": 102}, "notes_on_the_results": {"notes": ["By their coarse meshes of k-points, the list's energies can be several meV off.", "Spins are parallel out to 4.40 Å, and opposed in all of the Hf–Hf pairs at 4.74 Å and in none at 6.22 Å. The spins form alternating (001) layers, 4.7 Å apart. DFT often gives a metal weak moments that the real one lacks, so this one's may not be real.", "This is the lowest state found from 13 collinear starts. The list's distances and energies, per Hf, are from rougher runs with fewer k-points, on the structure relaxed from parallel spins. With the two compared states relaxed and with the full k-points, this state lies 5.6 meV per Hf below parallel spins."]}}